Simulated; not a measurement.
{"formula": "Ga8SbAs7", "space_group": "F-43m", "property": "doping limits", "method": {"name": "r²SCAN supercells of the charged native defects, at one k-point, corrected for their size, and set against HSE06's band edges, with the energies of some that come near setting a limit from a larger supercell of 128 atoms", "program": "VASP 6.6.1, with our DFT code for the band edges and the permittivity, and pydefect 0.10.1 for the correction", "known_error": "Where two crystals' limits differed by 0.75 eV or more, the one with the lower value had reached the higher measured carrier density in 26 of 26 p-type pairs, mostly against three oxides, and 36 of 47 n-type ones, and in wide gaps the limits can be too hopeful by 0.7 eV or more."}, "notes": ["A limit is the Fermi level at which the first of these native defects costs nothing, and says nothing of whether a dopant dissolves or is shallow.", "The remaining notes are on the crystal's structure and ground state.", "With spin–orbit coupling a gap in r²SCAN is usually too narrow, so it needn't be nearer the real one than the gap without."], "caution": "Some of these results are doubtful; see the notes after them.", "values": {"host_band_gap_eV": 0.91, "p_type_limit_above_valence_band_eV": -0.77, "n_type_limit_below_conduction_band_eV": -0.55, "growth_for_these_limits": "the best for each doping"}, "structure": {"cell": {"a": 11.455}, "sites": [["Ga", "16e", 0.1295, 0.1295, 0.1295], ["Ga", "16e", 0.6247, 0.6247, 0.6247], ["Sb", "4a", 0, 0, 0], ["As", "4b", 0.5, 0.5, 0.5], ["As", "24g", 0.0001, 0.25, 0.25]], "relaxed_in": "r²SCAN", "starting_structure": "an ordered model of a disordered alloy, made by putting other elements into a structure from the Materials Project or the Crystallography Open Database and relaxing it with the learned potential PET-OMat"}, "ground_state": {"method": "r²SCAN", "program": "our DFT code", "energy_above_hull_meV_per_atom": 18, "magnetic_order": "none"}, "notes_on_the_results": {"notes": ["The limits are from vacancies of Ga, Sb and As; interstitial Ga, Sb and As; the antisites As on Ga, Sb on Ga, Ga on As and Ga on Sb. Net charges are in brackets, with any spin. With its electrons paired, each is taken at its usual charges, or, if it has none, at growing charges of both signs, up to one that is too great for it, and beyond 4 only as far as its ions' full charges lead. Unpaired electrons are tried where one of those states has a level for them. A listed state needn't be the defect's stable one anywhere in the gap, and at a high charge may include carriers that the host traps beside it. The supercell has 64 atoms, and its images lie 11.5 Å apart. There, at one mean-value k-point, away from Γ, VASP relaxed 157 defect structures with PBEsol, and then, with r²SCAN, each defect's best at each charge that it held. A relaxation stops, often at its first step in the second functional, once it is predicted to gain under 4 meV more in the first or 8 meV in the second, and that gain is counted. One that runs out of steps may have up to 50 meV left. The size correction (after Kumagai and Oba) uses a static permittivity of 13.2, from our DFT code's perturbation theory with r²SCAN. That functional gives this crystal a direct gap of only 0.55 eV, so the permittivity is a rough one, from a coarse k-mesh that avoids the points of high symmetry.", "Aligned by the mean electrostatic potential, HSE06's valence-band top lies 0.16 eV below r²SCAN's, and its conduction-band bottom 0.23 eV above r²SCAN's, whose gap is 0.53 eV with the supercell's settings. These values leave out spin–orbit coupling, which narrows the ground state's gap by 0.14 eV. The chemical potentials are bounded by the crystal's competing phases, calculated in our DFT code with r²SCAN at 0 K. Any lower form of its own formula is ignored. These energies put the crystal 18 meV per atom above its competing phases of other formulas, which is within the functional's error, so it is taken as level with them, which narrows the chemical potentials' range or fixes them.", "With r²SCAN, VASP also relaxed the defects that come within 0.2 eV of setting a limit in a larger supercell, of 128 atoms whose images lie 16.2 Å apart, and corrected them likewise. That changed their energies by +0.07 eV for the Sb vacancy (3+), −0.04 eV for Sb on Ga (2+), −0.01 eV for interstitial Ga (3+), −0.07 eV for the Ga vacancy (3−), +0.05 eV for Ga on As (2−), 0.00 eV for Ga on Sb (2−), +0.09 eV for the Ga vacancy (2−, spin 1/2) and −0.03 eV for the Sb vacancy (3−). The results include those changes, while the structures and the other defects' energies are the first cell's. The first cell alone gave a p-type limit of −0.76 eV and an n-type limit of −0.56 eV. In our tests, doubling the cell once more moved such defects' pinning levels by 0.03 eV on average, either way, and by 0.16 at most.", "p-type limit: −0.77 eV, counted from the valence-band top into the gap, and so inside the band. Only with the Fermi level there would the Sb vacancy (3+) and Sb on Ga (2+) cost nothing. This is with chemical potentials, counted from the elements at 0 K, of −0.10 eV for Ga, −0.37 eV for Sb and −0.81 eV for As, in equilibrium with solid GaAs from the Materials Project and solid GaSb from the Materials Project.", "In that growth, with the Fermi level at the valence-band top, the formation energies, in the order in which the donors would pin it, are 2.30 eV for the Sb vacancy (3+), 1.54 eV for Sb on Ga (2+), 2.79 eV for interstitial Ga (3+), 2.05 eV for As on Ga (2+), 2.25 eV for the Sb vacancy (2+, spin 1/2), 2.40 eV for interstitial Ga (2+, spin 1/2), 4.26 eV for interstitial Sb (3+), 4.30 eV for interstitial As (3+), 1.79 eV for the As vacancy (+), 1.79 eV for the Sb vacancy (+), 1.99 eV for interstitial Ga (+), 4.06 eV for interstitial As (2+, spin 1/2), 2.08 eV for Sb on Ga (+, spin 1/2), 2.28 eV for As on Ga (+, spin 1/2), 4.85 eV for interstitial Sb (2+, spin 1/2), 4.00 eV for interstitial As (+) and 4.26 eV for interstitial Sb (+). Where a defect costs more at a greater charge, by these energies it never takes that charge with the Fermi level in the gap. Around the Sb vacancy (3+), its 4 nearest Ga (at first 2.57 Å away) move about 0.35 Å outwards.", "n-type limit: −0.55 eV, counted from the conduction-band bottom into the gap, and so inside the band. Only with the Fermi level there would the Ga vacancy (3−) and Ga on As (2−) cost nothing. This is with chemical potentials, counted from the elements at 0 K, of −0.32 eV for Ga, −0.15 eV for Sb and −0.58 eV for As, in equilibrium with solid GaAs from the Materials Project and solid GaSb from the Materials Project.", "In that growth, with the Fermi level at the conduction-band bottom, the formation energies, in the order in which the acceptors would pin it, are 1.65 eV for the Ga vacancy (3−), 1.10 eV for Ga on As (2−), 1.14 eV for Ga on Sb (2−), 2.22 eV for the Sb vacancy (3−), 1.63 eV for the Ga vacancy (2−, spin 1/2), 2.78 eV for the As vacancy (3−), 2.36 eV for the Sb vacancy (2−, spin 1/2), 2.41 eV for the As vacancy (2−, spin 1/2), 1.27 eV for Ga on Sb (−, spin 1/2), 1.52 eV for Ga on As (−, spin 1/2), 6.18 eV for interstitial Sb (3−), 2.08 eV for the Ga vacancy (−), 6.41 eV for interstitial As (3−), 2.23 eV for the As vacancy (−), 2.33 eV for the Sb vacancy (−), 5.70 eV for interstitial As (2−, spin 1/2), 5.89 eV for interstitial Sb (2−, spin 1/2), 3.65 eV for interstitial As (−) and 4.37 eV for interstitial Sb (−). Where a defect costs more at a greater charge, by these energies it never takes that charge with the Fermi level in the gap. Around the Ga vacancy (3−), its 3 nearest As (at first 2.45 Å away) move about 0.25 Å inwards, and its nearest Sb (at first 2.57 Å away) moves about 0.4 Å inwards.", "The As vacancy (3+) and the As vacancy (2+) are left out, since each doesn't hold that charge here, and takes electrons from the valence band or from distant atoms. Whether a defect holds a charge was tested only in PBEsol or r²SCAN, so a state that is left out might be held with the Fermi level between r²SCAN's band edge and HSE06's. The p-type limit lies beyond r²SCAN's own band edge, so such a state could pin the Fermi level sooner. A hole or an electron in a wide orbital that is made of a band's own states is taken to move with that band's edge from r²SCAN to HSE06. The formation energies above include that change, which is 0.16 eV for the Sb vacancy (2+, spin 1/2), 0.23 eV for interstitial Sb (2+, spin 1/2), 0.31 eV for interstitial Ga (3+), 0.16 eV for interstitial Ga (2+, spin 1/2), 0.31 eV for the Ga vacancy (−) and 0.16 eV for Ga on As (−, spin 1/2). Far inside a band, a charge state that wasn't calculated can form first. So may one that the defect doesn't hold at the band's edge. Such a limit can therefore be too hopeful, by up to about 1 eV.", "The remaining notes are on the crystal's structure and ground state.", "Without spin–orbit coupling, a narrow gap in r²SCAN of a compound of Sb, Te, Hg or Tl can be too wide as well as too narrow."]}, "run_times": {"this_property": ["Our DFT code, r²SCAN single point (16 atoms, 3×3×3 k-mesh): 9 s on 4 vCPUs (Intel Xeon Platinum 8488C).", "Our DFT code, HSE06 single point (16 atoms, 4×4×4 k-mesh): 40 s on 16 vCPUs (AMD EPYC).", "Our DFT code, r²SCAN single point with band energies (16 atoms, 4×4×4 k-mesh, bands at 4 k-points): 15 s on 4 vCPUs (Intel Xeon 6975P-C).", "Our DFT code, r²SCAN DFPT permittivity and Born charges with their ground state (16 atoms, 3×3×3 k-mesh): 7.4 min on 4 vCPUs (Intel Xeon Platinum 8175M).", "Our DFT code, r²SCAN DFPT Γ-point phonons with their ground state (16 atoms, 3×3×3 k-mesh): 15 min on 16 vCPUs (AMD EPYC).", "pydefect, finite-size charge corrections, 201 runs: 1 to 4 s each on 4 vCPUs, summing to 7.9 min.", "Its runs, timed or not, include those on the perfect crystal, and any on an element, but not those behind its hull of competing phases."]}}